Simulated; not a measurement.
{"formula": "RbCr5S8", "space_group": "C2/m", "property": "a calculation that gave no result", "of": {"calculation": "magnetocrystalline anisotropy", "settings": {"functional": "r2SCAN", "self-consistent": false}}, "method": {"name": "magnetocrystalline anisotropy, for the crystal as relaxed in r²SCAN", "program": "dft"}, "notes": ["The remaining notes are on the crystal's structure and ground state.", "r²SCAN can choose the wrong magnetic order, or give one to a crystal that really has none."], "caution": "The crystal's structure or ground state is in some doubt; see the notes after the results.", "structure": {"cell": {"a": 18.008, "b": 3.501, "c": 8.736, "beta": 105.38}, "sites": [["Rb", "2a", 0, 0, 0], ["Cr", "2d", 0, 0.5, 0.5], ["Cr", "4i", 0.1607, 0, 0.481], ["Cr", "4i", 0.2051, 0, 0.8331], ["S", "4i", 0.0761, 0, 0.6496], ["S", "4i", 0.2605, 0, 0.3414], ["S", "4i", 0.3281, 0, 0.015], ["S", "4i", 0.4126, 0, 0.6665]], "relaxed_in": "r²SCAN", "starting_structure": "a measured one from the Crystallography Open Database"}, "ground_state": {"method": "r²SCAN", "program": "dft", "energy_above_hull_meV_per_atom": 0, "magnetic_order": "antiferromagnetic"}, "notes_on_the_results": {"notes": ["The anisotropy is not settled, since the spins' response to spin–orbit coupling comes out unstable. An unstable response may be the method's fault, or the calculated collinear order may be no minimum.", "The remaining notes are on the crystal's structure and ground state.", "Without a U, the gap in r²SCAN of a compound with moments on an open d shell can be several times too narrow."]}, "run_times": {"this_calculation": ["r²SCAN single point with force-theorem magnetic anisotropy, stopped by an error, 3 runs (28 atoms, 40 k-points, spin-polarised): 98 s to 2.3 min each on 16 vCPUs (AMD EPYC), summing to 5.6 min."]}}